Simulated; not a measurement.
{"formula": "Ni4B3", "space_group": "C2/c", "property": "surface energy and work function", "of": {"face": "(0 0 1)", "terminations": ["B, with 2 Ni at 0.46 Å beneath it as cut", "Ni, with B at 0.32 Å beneath it as cut"]}, "method": {"name": "r²SCAN on a slab", "program": "dft", "known_error": "In our r²SCAN tests, work functions were 0.2 eV too low on average and up to 0.7 (37 faces of 16 crystals), and five elements' mean surface energies within 21% of measurement; compounds' are untested."}, "notes": ["The slab has no spin, so any moment that Ni would take up at the face is left out.", "The surface stress is rough: in our test on one face of a metal, it went from 0.8 to 1.9 N/m with the mesh and the thickness.", "The cut breaks 32.7 Ni–B (2.04 to 2.47 Å), 32.7 Ni–Ni (2.48 to 2.67 Å) and 6.5 B–B (1.87 Å) bonds per nm², for the two new faces together.", "The slab's two sides differ, so its energy and stress are their means, and any pair of numbers is in the order of the terminations.", "The slab is bare and stoichiometric. A learned potential (PET-OMat) chose its cut and starting positions, from which r²SCAN relaxed it, with its middle held. A reconstruction may have been missed, and no other thickness was tried."], "structure": {"cell": {"a": 6.302, "b": 4.856, "c": 7.795, "beta": 101.69}, "sites": [["Ni", "8f", 0.0455, 0.2479, 0.4959], ["Ni", "8f", 0.207, 0.4287, 0.7914], ["B", "4e", 0, 0.9191, 0.25], ["B", "8f", 0.2353, 0.0759, 0.9399]], "relaxed_in": "r²SCAN", "starting_structure": "a measured one from the Crystallography Open Database", "slab": {"atoms": 28, "thickness_A": 15.3, "surface_cell": {"a": 3.98, "b": 3.98, "gamma": 104.8}}}, "values": {"mean_surface_energy_J_per_m2": 2.11, "work_function_eV": [5.43, 5.0], "mean_tensile_surface_stress_averaged_over_directions_N_per_m": 3.1, "outer_atoms_move_out_from_slab_middle_A": [{"B": -0.13}, {"Ni": -0.19}]}, "ground_state": {"method": "r²SCAN", "program": "dft", "energy_above_hull_meV_per_atom": 0, "magnetic_order": "none"}, "run_times": {"this_property": ["The learned potential PET-OMat, first guess at the structure, which DFT may not use (14 atoms): 12 s on 4 vCPUs (AMD EPYC).", "The learned potential PET-OMat, screening and relaxations of candidate slabs, 3 runs (at most 112 atoms): from 42 s (1 face) to 4.8 min (13 faces) on 16 vCPUs (AMD EPYC), summing to 7.0 min.", "r²SCAN relaxation in a fixed cell, 4 runs (cell with vacuum): from 2.9 min (28 atoms, 100 k-points, 5 steps) to 6.3 min (42 atoms, 50 k-points, 6 steps) on 16 vCPUs, summing to 21 min.", "r²SCAN single point, 7 runs: from 43 s (14 atoms, 1,764 k-points) to 2.8 min (42 atoms, 98 k-points, cell with vacuum) on 16 vCPUs, summing to 13 min.", "Together these used 11 vCPU-hours.", "These runs were for 4 cuts of its faces together."]}}